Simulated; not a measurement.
{"formula": "Ca4InGa2", "space_group": "R-3m", "property": "plasma frequency and Fermi velocity", "method": {"name": "r²SCAN", "program": "The DFT code and BoltzTraP2 26.3.1", "known_error": "In our tests on 28 metals, its plasma frequencies missed the measured ones by 13% in the median and were mostly too high, most of all in the magnets Fe and FeSn, at 1.7 and 2.6 times the measured."}, "notes": ["BoltzTraP2 interpolated the bands from 826 irreducible k-points. The sums over the Fermi surface are at 300 K, without spin–orbit coupling. The plasma frequency is Drude's, unscreened. All electrons are taken to have one mean free path λ, which isn't calculated. Correlations that make electrons heavier are left out."], "structure": {"cell": {"a": 5.221, "c": 25.557}, "sites": [["Ca", "6c", 0, 0, 0.1275], ["Ca", "6c", 0, 0, 0.379], ["In", "3a", 0, 0, 0], ["Ga", "6c", 0, 0, 0.2524]], "relaxed_in": "r²SCAN", "starting_structure": "a calculated one from the Alexandria database"}, "values": {"plasma_frequency_eV": 2.93, "rms_fermi_velocity_1e5_m_per_s": 4.94, "resistivity_times_mean_free_path_1e-16_ohm_m2": 29.0, "lowest_plasma_frequency_eV": 2.6, "highest_plasma_frequency_eV": 3.08, "resistivity_times_mean_free_path_along_best_axis_1e-16_ohm_m2": 26.4, "resistivity_times_mean_free_path_along_worst_axis_1e-16_ohm_m2": 36.1}, "ground_state": {"method": "r²SCAN", "program": "dft", "energy_above_hull_meV_per_atom": 92, "magnetic_order": "none"}, "notes_on_the_results": {"notes": ["The plasma frequency is 3.08 eV in the ab plane and 2.60 along c, with a root mean square of 2.93. On their own k-mesh, these sums have 0.39 states per eV and atom at the Fermi level.", "The resistivity times λ is 26.4 × 10⁻¹⁶ Ω m² in the ab plane and 36.1 along c, with a harmonic mean of 29.0."]}, "run_times": {"this_property": ["r²SCAN single point with band energies (7 atoms, 256 k-points, bands at 48 k-points): 14 s on 4 vCPUs (Intel Xeon).", "r²SCAN single point with band energies, 6 runs (7 atoms, 256 k-points): from 7 s (bands at 290 k-points) to 11 s (bands at 320 k-points) on 16 vCPUs, summing to 56 s.", "BoltzTraP2, band interpolation and Boltzmann transport, 4 runs (7 atoms, 4 bands): from 3 s (48 irreducible k-points) to 6 s (826 irreducible k-points) on 4 vCPUs (AMD EPYC), summing to 16 s.", "Together these used 17 vCPU-minutes."]}}